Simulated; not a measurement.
{"title": "The residual resistivity of WC (WC type) with S on sites of C, 11.8 for each 100 of all its sites, which is 24% of its C sites", "composition, at.%": {"W": 50.0, "C": 38.2, "S": 11.8}, "the perfect crystal": "WC (WC type), P-6m2 (187)", "series": ["The residual resistivity of WC (WC type) with S on sites of C", "The residual resistivity of WC (WC type) with defects, about 12 for each 100 of all the crystal's sites", "The residual resistivity of carbides with S on sites of C, about 12 for each 100 of all the crystal's sites"], "method": "The Kubo–Greenwood formula, summed by our own script on the levels and velocities of plane-wave PAW DFT in VASP 6.6.1, in r²SCAN, PBEsol and LDA, all on structures that PBEsol relaxed at 520 eV on 2×2×2 k-points. Each method has one self-consistent run on each cell, on 8 other inequivalent k-points, at 400 eV, with a Gaussian smearing of 0.1 eV and the PBE PAW datasets C, S and W. The runs have no spin, and no moments were tried. A periodic cell conducts perfectly by itself, so each one's conductivity, as a mean over directions, was summed with an added scattering rate η of 0.1 to 0.5 eV (a Lorentzian's half width), and fitted to 1/(ρ + aη) + cη. The result is the cells' mean ρ, and the extrapolation is our own. The atoms are at rest, so it leaves out phonons, as well as grain boundaries, surfaces, spin–orbit coupling and localisation beyond the cell.", "structures found by": "Three supercells of different shapes each had 102 W and 102 C sites. In each, 24 random C atoms were replaced by S. Each cell was shaken and relaxed on the learned potential PET-MAD, and PBEsol then relaxed its atoms and its cell. The disorder is frozen in, and wasn't annealed. We didn't calculate whether the crystal would hold so much, or would hold it in this form, so a real film may instead have other defects, clusters or a second phase.", "our tests": "We compared about 680 of our results with about 3 defects for each 100 sites, in PBEsol, with the dilute limit by another method and program, which they needn't match exactly. In hosts with ample carriers, about 530 defects with no spin gave a median of 0.99 times that limit, with four fifths between 0.78 and 1.22 times, and all between 0.3 and 2.5. Another 70 weak scatterers, whose limit is under 5 µΩ·cm, gave 0.8 to 2.3 times, and 34 that were run with spin 0.2 to 1.9. In semimetals and other hosts with few carriers, 46 gave 0.1 to 3.3 times. That leaves out the cases that we call unresolved and ten whose guests lay in another place, and no larger amount was compared. The functionals share these errors, so their spread is no bound on them.", "lab check": "This method narrowly passed its lab check on crystals. r²SCAN (or PBEsol, for three with moments) was off by a factor of 1.32 on average, where our limit for passing is 1.35, against the measured residual resistivities of 21 crystals with 2 to 26% of vacancies or solutes. It gave 0.6 to 1.3 times the measured value, but 3.5 times for one nitride whose perfect crystal is unstable. It put in the right order all ten pairs that differ only in amount, and whose measured values differ by over 20%. None had interstitials or exchanged atoms, and none was of NiAl, TiN, Ru, Mo, Rh or Ir.", "results": {"r²SCAN": {"the residual resistivity, in µΩ·cm": 82.2, "the same from each cell alone, µΩ·cm": [77.4, 74.1, 95.0], "the same from η of 0.2 to 0.6 eV, µΩ·cm": 86.4, "the same for the perfect crystal, which should give zero, µΩ·cm": 1.4, "states at the Fermi level, per eV and atom": 0.28, "the perfect crystal's states there": 0.12}, "PBEsol": {"the residual resistivity, in µΩ·cm": 77.2, "the same from each cell alone, µΩ·cm": [73.3, 70.2, 88.2], "the same from η of 0.2 to 0.6 eV, µΩ·cm": 81.4, "the same for the perfect crystal, which should give zero, µΩ·cm": 1.1, "states at the Fermi level, per eV and atom": 0.29, "the perfect crystal's states there": 0.15}, "LDA": {"the residual resistivity, in µΩ·cm": 77.0, "the same from each cell alone, µΩ·cm": [73.2, 70.0, 88.0], "the same from η of 0.2 to 0.6 eV, µΩ·cm": 81.3, "the same for the perfect crystal, which should give zero, µΩ·cm": 0.9, "states at the Fermi level, per eV and atom": 0.29, "the perfect crystal's states there": 0.16}}, "the methods' range, as % of their mean": 7, "the resistivity over the number of defects for each 100 of all the sites, µΩ·cm": {"r²SCAN": 7.0, "PBEsol": 6.6, "LDA": 6.5}, "the relaxed cells, in PBEsol": {"density, g/cm³": 14.9, "the perfect crystal's density, g/cm³": 15.8, "swelling over the perfect crystal with as many sites, % by volume (unsure by 0.5 points or more)": 8.5, "the largest principal strain of any cell against the perfect crystal, at equal volumes, % (unsure by up to 2 points)": 0.2, "rms move of the atoms from their sites, Å": 0.1, "shortest and typical distance from an atom of the first element to the nearest of the second, Å": {"S–S": [2.78, 2.94], "S–C": [2.81, 2.91], "S–W": [2.25, 2.3], "C–C": [2.82, 2.88], "C–W": [2.1, 2.18], "W–W": [2.7, 2.81]}}, "the first cell": {"vectors, Å": [[8.932, 0.009, -8.722], [5.968, 10.312, 5.818], [7.434, -7.716, 8.72]], "atoms, Å": [["C", 16.34, -6.02, 1.44], ["C", 14.85, -3.45, -1.45], ["C", 4.45, -0.84, 4.39], ["C", 10.41, -5.99, 7.27], ["C", 11.89, 1.73, -4.35], ["C", 8.92, -3.45, 4.36], ["C", 17.83, -3.43, 1.42], ["C", 7.49, -0.82, 1.46], ["C", 7.41, -0.83, 7.25], ["C", 13.43, -6.0, 4.36], ["C", 5.98, 1.69, -1.46], ["C", 5.99, 1.72, 1.45], ["C", 5.94, 1.75, 4.39], ["C", 14.9, 1.75, -1.48], ["C", 4.49, 4.27, 1.45], ["C", 4.48, 4.29, 4.4], ["C", 11.88, -3.44, 1.42], ["C", 11.92, -3.44, 4.33], ["C", 11.88, -3.43, 7.27], ["C", 10.41, -0.87, -1.48], ["C", 10.4, -0.9, 1.43], ["C", 10.4, -0.84, 4.36], ["C", 10.42, -0.87, 7.26], ["C", 10.4, -0.86, 10.16], ["C", 8.92, 1.67, -4.36], ["C", 8.92, 1.66, -1.49], ["C", 8.92, 1.69, 1.44], ["C", 8.92, 1.7, 4.41], ["C", 8.9, 1.74, 7.28], ["C", 7.42, 4.23, -1.47], ["C", 7.42, 4.27, 4.43], ["C", 7.45, 4.31, 7.26], ["C", 13.3, -0.9, 10.19], ["C", 5.93, 6.89, 4.43], ["C", 14.91, 6.92, -1.43], ["C", 14.87, -3.45, 1.42], ["C", 13.37, -0.86, 1.4], ["C", 13.31, -0.88, 7.25], ["C", 11.9, 1.7, -1.48], ["C", 11.85, 1.72, 4.38], ["C", 11.86, 1.74, 7.26], ["C", 20.86, 1.77, 4.41], ["C", 10.43, 4.25, -1.49], ["C", 10.4, 4.25, 4.42], ["C", 10.4, 4.32, 7.28], ["C", 10.4, 4.33, 10.2], ["C", 8.91, 6.87, 7.31], ["C", 11.88, -3.44, -4.34], ["C", 7.41, 9.46, 4.38], ["C", 1.47, -0.85, 1.49], ["C", 16.38, -0.84, 1.4], ["C", 16.37, -0.84, 4.33], ["C", 14.89, 1.78, 1.44], ["C", 13.46, 4.32, -1.45], ["C", 13.41, 4.33, 4.37], ["C", 13.38, 4.35, 7.24], ["C", 13.37, 4.34, 10.19], ["C", 7.4, -5.99, 7.3], ["C", 11.99, 6.95, -1.45], ["C", 12.0, 6.92, 1.45], ["C", 5.94, -3.47, 4.36], ["C", 10.53, 9.52, 1.46], ["C", 4.52, -0.82, -1.45], ["C", 17.89, 1.8, 4.36], ["C", 17.99, 1.8, 7.25], ["C", 16.4, 4.37, 1.45], ["C", 16.41, 4.38, 4.38], ["C", 16.43, 4.37, 7.26], ["C", 14.96, 6.91, 1.46], ["C", 8.99, -3.4, -1.45], ["C", 8.99, -3.42, 1.44], ["C", 13.45, 9.49, -1.43], ["C", 7.48, -0.83, -4.37], ["C", 7.5, -0.83, -1.47], ["C", 19.36, 4.36, 4.39], ["C", 13.42, -5.99, 1.42], ["C", 11.91, -3.44, -1.47], ["C", 10.39, -0.87, -4.34], ["S", 3.01, 1.73, 1.46], ["S", 8.94, -3.39, 7.27], ["S", 7.48, -0.84, 4.36], ["S", 19.37, -0.85, 4.4], ["S", 17.86, 1.76, 1.42], ["S", 7.36, 4.23, 1.48], ["S", 14.86, -3.46, 4.32], ["S", 13.4, -0.88, -1.47], ["S", 13.35, -0.89, 4.31], ["S", 11.89, 1.72, 1.42], ["S", 11.87, 1.76, 10.19], ["S", 10.45, 4.29, -4.37], ["S", 10.46, 4.26, 1.43], ["S", 16.46, -0.79, 7.34], ["S", 8.94, 6.87, 1.47], ["S", 8.89, 6.89, 4.38], ["S", 14.93, 1.74, 4.39], ["S", 14.9, 1.78, 7.23], ["S", 14.91, 1.8, 10.16], ["S", 13.48, 4.36, 1.41], ["S", 12.0, 6.93, 4.41], ["S", 5.96, -3.44, 1.47], ["S", 4.44, -0.81, 1.5], ["S", 10.45, -5.95, 4.35], ["W", 8.92, 0.01, -8.69], ["W", 5.92, -5.14, 5.83], ["W", 4.39, -2.61, 3.02], ["W", 3.07, -0.02, -2.81], ["W", 2.9, -0.03, -0.08], ["W", 2.89, -0.03, 3.03], ["W", 8.87, -5.1, 2.85], ["W", 8.84, -5.17, 5.82], ["W", 8.84, -5.18, 8.72], ["W", 7.62, -2.47, 0.01], ["W", 7.54, -2.61, 2.91], ["W", 7.33, -2.62, 5.81], ["W", 6.02, 0.04, -5.82], ["W", 6.0, 0.02, -2.92], ["W", 6.04, 0.02, -0.05], ["W", 5.96, 0.1, 2.92], ["W", 5.95, 0.1, 5.81], ["W", 4.54, 2.6, -0.05], ["W", 4.55, 2.62, 2.97], ["W", 3.04, 5.1, 2.8], ["W", 11.91, -5.11, -0.01], ["W", 11.99, -5.1, 2.83], ["W", 11.98, -5.11, 5.85], ["W", 10.44, -2.56, -2.9], ["W", 10.44, -2.58, -0.02], ["W", 10.42, -2.58, 2.89], ["W", 10.48, -2.53, 5.74], ["W", 10.47, -2.54, 8.76], ["W", 8.94, -0.01, -5.8], ["W", 8.94, -0.01, -2.92], ["W", 8.94, 0.0, -0.02], ["W", 9.0, 0.03, 2.84], ["W", 8.99, 0.04, 5.87], ["W", 8.92, -0.07, 8.66], ["W", 7.46, 2.48, -2.88], ["W", 7.45, 2.47, -0.05], ["W", 7.44, 2.48, 2.98], ["W", 7.43, 2.58, 5.83], ["W", 13.3, -2.55, 8.68], ["W", 5.88, 5.18, 2.99], ["W", 5.97, 5.17, 5.84], ["W", 14.88, -5.14, -0.01], ["W", 14.89, -5.23, 2.84], ["W", 13.38, -2.66, -2.95], ["W", 13.39, -2.66, 0.02], ["W", 13.32, -2.61, 2.77], ["W", 13.32, -2.62, 5.89], ["W", 11.84, 0.03, -2.95], ["W", 11.82, -0.06, -0.02], ["W", 11.8, -0.04, 2.88], ["W", 11.83, 0.05, 5.85], ["W", 11.86, -0.06, 8.68], ["W", 11.96, -0.02, 11.65], ["W", 10.32, 2.53, -5.82], ["W", 10.42, 2.49, -2.88], ["W", 10.34, 2.51, -0.12], ["W", 10.33, 2.52, 3.02], ["W", 10.38, 2.57, 5.83], ["W", 10.39, 2.68, 8.62], ["W", 8.94, 5.15, -2.87], ["W", 8.91, 5.03, -0.09], ["W", 8.92, 5.03, 3.03], ["W", 8.93, 5.1, 5.9], ["W", 8.94, 5.18, 8.75], ["W", 7.27, 7.75, 2.98], ["W", 7.38, 7.79, 5.91], ["W", 16.27, -2.53, 0.02], ["W", 16.36, -2.5, 2.78], ["W", 14.94, 0.08, 0.02], ["W", 14.93, -0.01, 2.79], ["W", 14.88, -0.11, 5.81], ["W", 14.68, -0.07, 8.73], ["W", 13.38, 2.59, -2.91], ["W", 13.46, 2.56, -0.11], ["W", 13.38, 2.61, 2.95], ["W", 13.25, 2.66, 5.81], ["W", 13.33, 2.74, 8.67], ["W", 13.39, 2.68, 11.75], ["W", 12.0, 5.11, -2.81], ["W", 11.94, 5.27, -0.09], ["W", 11.93, 5.17, 2.96], ["W", 11.89, 5.03, 5.83], ["W", 11.89, 5.11, 8.8], ["W", 10.65, 7.86, 0.02], ["W", 10.54, 7.88, 2.87], ["W", 10.35, 7.79, 5.84], ["W", 17.79, -0.02, 2.9], ["W", 17.88, 0.16, 5.82], ["W", 16.31, 2.66, -0.06], ["W", 16.38, 2.73, 2.9], ["W", 16.55, 2.72, 5.81], ["W", 16.58, 2.62, 8.66], ["W", 14.99, 5.24, -0.05], ["W", 14.98, 5.24, 2.96], ["W", 14.9, 5.19, 5.81], ["W", 13.48, 7.81, -2.83], ["W", 13.46, 7.77, 0.01], ["W", 13.52, 7.79, 2.85], ["W", 19.35, 2.7, 3.03], ["W", 19.41, 2.63, 5.83], ["W", 17.88, 5.19, 2.92], ["W", 16.39, 7.76, 0.03]]}, "run_times": ["relaxations with the learned potential PET-MAD, and not DFT, 4 runs (204 atoms): 20 to 30 s each on 4 vCPUs (Intel Xeon).", "PBEsol relaxation, in VASP, 4 runs (204 atoms): 679 to 2,144 s each on 32 vCPUs (AMD EPYC, Intel Xeon).", "r²SCAN single point with optical matrix elements, in VASP, 6 runs (204 atoms): 1,073 to 1,936 s each on 32 vCPUs (AMD EPYC).", "PBEsol single point with optical matrix elements, in VASP, 6 runs (204 atoms): 882 to 1,390 s each on 32 vCPUs (AMD EPYC).", "LDA single point with optical matrix elements, in VASP, 6 runs (204 atoms): 912 to 1,657 s each on 32 vCPUs (AMD EPYC, Intel Xeon)."]}